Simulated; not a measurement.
{"formula": "Sc2SbP", "space_group": "R-3m", "property": "electric field gradients and quadrupole couplings", "method": {"name": "r²SCAN", "program": "dft", "known_error": "In our tests on 74 crystals, 83 quadrupole couplings of various elements lay typically 10% from the measured ones, and within 25% four times in five, though small ones can be far off."}, "notes": ["The gradients are for atoms at rest. Vzz is the tensor's principal value of largest size. A coupling is the size of eQVzz/h, for the isotope's tabulated quadrupole moment Q (Stone, IAEA, INDC(NDS)-0833, 2021).", "Spin–orbit coupling is left out, which can move the gradients at and beside Sb. In our tests it moved some heavy elements' by next to nothing, and Bi's in Bi₂Se₃ by over half."], "caution": "Some of these results are doubtful; see the notes after them.", "structure": {"cell": {"a": 3.913, "c": 19.793}, "sites": [["Sc", "6c", 0, 0, 0.2403], ["Sb", "3a", 0, 0, 0], ["P", "3b", 0, 0, 0.5]], "relaxed_in": "r²SCAN", "starting_structure": "a calculated one from the Alexandria database"}, "values": {"sites": {"Sc": {"Vzz_1e21_V_per_m2": -0.01}, "Sb": {"Vzz_1e21_V_per_m2": -4.14, "asymmetry": 0.0, "Vzz_axis": "along c", "isotope": "121Sb", "quadrupole_coupling_size_MHz": 54.3, "highest_NQR_line_MHz": 16.3}, "P": {"Vzz_1e21_V_per_m2": -0.37, "asymmetry": 0.0}}}, "ground_state": {"method": "r²SCAN", "program": "dft", "energy_above_hull_meV_per_atom": 35, "magnetic_order": "none"}, "notes_on_the_results": {"notes": ["By Löwdin's projections, Sb's p orbital along the axis of Vzz holds 1.37 electrons, and the two across it 1.32 each on average. These counts move charge from anions to cations, so they compare only between sites with like neighbours, and to about 0.03 electron. In our tests an imbalance of under 0.2 electron followed the gradient poorly.", "At Sc and P, a coarser mesh of k-points may change the gradient by up to a quarter, or by 0.04 × 10²¹ V/m² where it is small.", "At Sc the asymmetry comes out as 0.00, and 45Sc's coupling and highest NQR line as 0.053 and 0.011 MHz. Only Vzz is given as a value, and it shows only that the gradient is near zero, since in a metal so small a one may be mostly the k-mesh's noise."]}, "run_times": {"this_property": ["r²SCAN single point with electric field gradients, 2 runs (4 atoms): 8 s (5,324 k-points) and 19 s (13,500 k-points) on 16 vCPUs.", "r²SCAN single point (4 atoms, 2,916 k-points): 28 s on 4 vCPUs (Intel Xeon).", "Together these used 9.1 vCPU-minutes."]}}